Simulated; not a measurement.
{"title": "Co-reactant's ligand exchange, on β-Si₃N₄(0001) with 6.0 NH₂ and 6.0 NH per nm²: first ZrCl₄ binds at N–H and loses Cl as HCl; and in this step NH₃ replaces the grafted group's Cl with NH₂, releasing HCl, helped by one NH₃ from the gas, which leaves bound to the hydrogen halide", "sort": "co-reactant's ligand exchange", "process": "Steps of this sort occur in a co-reactant's half-cycle of atomic layer deposition. These molecules and this surface are one of many combinations that were calculated for comparison, and need not be a working process.", "equation": "N–ZrCl₃* + NH₃ + NH₃ → N–ZrCl₂(NH₂)* + NH₃·HCl", "notation": "A star marks what is bound to the surface. The atoms before a grafted atom count the surface's hydrogens that its ligands have taken, and it may be bonded to more. Energies from the gas include the helping molecule's own adsorption.", "surface": "β-Si₃N₄(0001) with 6.0 NH₂ and 6.0 NH per nm², carrying the product of N–H* + ZrCl₄ → N–ZrCl₃* + HCl. Its Zr atom is bonded to one N and three NH₂ of the face's own", "molecules": ["ZrCl₄, zirconium tetrachloride", "NH₃, ammonia"], "series": [{"series": "on β-Si₃N₄(0001) with 6.0 NH₂ and 6.0 NH per nm²: first MCl₄ binds at N–H and loses Cl as HCl; and in this step NH₃ replaces the grafted group's Cl with NH₂, releasing HCl, helped by one NH₃ from the gas, which leaves bound to the hydrogen halide", "what_changes": "the central atom M", "here": "Zr"}, {"series": "on β-Si₃N₄(0001) with 6.0 NH₂ and 6.0 NH per nm²: first ZrCl₄ binds at N–H and loses Cl as HCl; and in this step NH₃ replaces the grafted group's Cl with NH₂, releasing HCl, with or without a helper, whose own adsorption counts in energies from the gas", "what_changes": "the helping molecule", "here": "one NH₃ from the gas, which leaves bound to the hydrogen halide"}], "method": {"slab": "The slab was cut from the bulk crystal, with five atomic planes. Its lowest layers are held at the bulk's places, and their cut bonds are capped with H. Its top was annealed with the learned potential PET-MAD-S 1.6, and r²SCAN+rVV10 then chose among several forms. The cell has r²SCAN+rVV10's own lattice constants. The crystal's own narrow channels run straight through the slab, to its held back. For this record DFT relaxed all but the 60 held atoms of the slab's 162 (ZrSi₄₅N₆₉H₄₄Cl₃), in a periodic cell of 13.16 by 13.16 Å at 120° (1.50 nm²) that is 27.5 Å high.", "dft": "Plane-wave PAW DFT in our DFT code, with a cutoff of 510 eV (around which the plane waves fade out), the Γ point alone, Gaussian smearing of 0.01 eV and a dipole correction. Each gas is one molecule in a box, at the same cutoff. Structures were converged on r²SCAN+rVV10's own forces, to 0.03 eV/Å unless a doubt says otherwise, by our optimiser, in which a learned potential only chooses the next point. Each energy is then a single point with a search for lower electronic states, magnetic ones included. The values in HSE06-D3(BJ), rev-vdW-DF2, RPBE and ωB97M-V are such single points on r²SCAN+rVV10's structures, and not those methods' own minima or saddles. RPBE has no dispersion term, so can put a state that dispersion binds, as it does a large adsorbed molecule, far too high.", "search": "Paths were searched with the potential PET-MAD (PET-MAD-S 1.6, learned from r²SCAN without spin), with D3(BJ) added. From 3 choices of reacting atoms it relaxed 224 poses with the bonds half made, tried to climb from 38 of them to saddles, and drove the bonds from 20 other starts, and found 19 paths, repeats included. A second learned potential made 167 further searches for saddles and relaxed 200 poses of the adsorbed gas. The path that is given began as the second potential's proposal. 7 of the lowest paths were then tried in DFT. The record gives one that runs downhill from the gas if there is one, and otherwise the lowest, preferring those without side reactions. Each saddle has a negative curvature in DFT, and was followed down on both sides. A lower path, or another reaction altogether, may exist. Any barrier between the gas and the path's start wasn't searched for in DFT.", "zero_point_terms": "They are harmonic, from the vibrations of 10 atoms at and around the reacting bonds, with all the others held. Each is for r²SCAN+rVV10's own states, and needn't suit a method whose value is between others.", "warnings": "The optimiser's points go through the program's interface for dynamics, which can warn of a trajectory's energy whenever the search jumps to an unrelated structure. A real change of electronic state at a given structure shows against its single point, and is then listed as a doubt."}, "known_errors": ["This sort of step missed our check against measurements. Against 4 measured apparent activation energies, of silanes with silica's OH and of water with Al–CH₃, with zero-point terms added, r²SCAN+rVV10 was off by 0.27 eV on average (31% of their mean size), and too low in 2. On the same structures the error was 0.26 eV (30%) in HSE06-D3(BJ), 0.28 eV (33%) in rev-vdW-DF2, 0.48 eV (56%) in RPBE. Of 5 differences over 0.3 eV between those cases, r²SCAN+rVV10 had the right sign in 3, and was off by 0.45 eV (55%) on average. One reference was measured in supercritical CO₂, and one is our slope through two measured rates. No barrier of a metal precursor, or on a nitride, was checked. As a rough test of energies, one molecule's ligand exchanges in r²SCAN+rVV10 released this share of a whole cycle's measured heat, which includes the film's condensation: 72% for Al₂O₃.", "In 97 random steps of this kind, searched with one potential, a second search with twice the tries found a path more than 0.1 eV lower, or one with no barrier, in 16, where barriers averaged 0.9 eV. Three slower ones hadn't ended, and neither search can find a mechanism that wasn't among its routes.", "On our structures, mostly of non-metals, VASP's single points repeated 133 of r²SCAN+rVV10's barriers to 0.008 eV on average (1% of their mean size), and 159 reaction energies to 0.012 eV (1%). A finer k-mesh moved such values by under 0.01 eV on average (under 1%), and by 0.17 eV at most.", "Energies are electronic ones, extrapolated to no smearing, with no zero-point, thermal or entropy terms and no spin–orbit coupling. They hold for this slab and coverage, and the slab's size wasn't varied for this case."], "reacting_bonds": {"site_and_mechanism": "at the grafted Zr, with NH₃ taking the proton", "bonds_to_form": ["Zr159–N163"], "bonds_to_break": ["N163–H164", "Zr159–Cl161"], "pairs_that_the_search_drew_together": ["H164–N167", "H164–Cl161"]}, "outcome": "Three saddles were found on the path. The path's largest rise is from the adsorbed complex to the products apart.", "values": [{"quantity": "barrier", "definition": "The energy of saddle 2 less that of the adsorbed complex. It's the path's largest rise from a minimum to a later saddle. The path itself starts 0.10 eV above the latter, and no barrier between those two was calculated. In rev-vdW-DF2, another of the path's saddles or minima gives a larger value, which is the one given.", "eV": {"r²SCAN+rVV10": 0.6, "HSE06-D3(BJ)": 0.64, "rev-vdW-DF2": 0.63, "RPBE": 0.81, "ωB97M-V": 0.7}, "agreement": "The slab's 4 methods with dispersion span 0.10 eV, or 17% of r²SCAN+rVV10's value.", "zero_point_term_to_add_eV": {"r²SCAN+rVV10": 0.07}}, {"quantity": "saddle's energy from the gas", "definition": "The energy of saddle 2 less that of the reactants apart. It's negative where the saddle lies below the gas's level. In rev-vdW-DF2, another of the path's saddles or minima gives a larger value, which is the one given.", "eV": {"r²SCAN+rVV10": -0.31, "HSE06-D3(BJ)": -0.29, "rev-vdW-DF2": -0.24, "RPBE": 0.42, "ωB97M-V": -0.2}, "agreement": "The slab's 4 methods with dispersion agree on the sign, and span 0.11 eV, or 35% of r²SCAN+rVV10's value. RPBE, without dispersion, has the opposite sign to r²SCAN+rVV10.", "zero_point_term_to_add_eV": {"r²SCAN+rVV10": 0.2}}, {"quantity": "reverse barrier, out of an earlier well", "definition": "The energy of saddle 2 less that of intermediate 3. It's the largest such rise on the way back from the path's end. In rev-vdW-DF2, another of the path's saddles or minima gives a larger value, which is the one given. Intermediate 3 comes before the step's own change is complete, and from the path's end back to it the largest rise is only 0.01 eV in r²SCAN+rVV10.", "eV": {"r²SCAN+rVV10": 0.39, "HSE06-D3(BJ)": 0.44, "rev-vdW-DF2": 0.43, "RPBE": 0.46, "ωB97M-V": 0.39}, "agreement": "The slab's 4 methods with dispersion span 0.05 eV, or 13% of r²SCAN+rVV10's value.", "zero_point_term_to_add_eV": {"r²SCAN+rVV10": 0.02}}, {"quantity": "largest rise", "definition": "Each method's own largest rise from one state to a later one, between the reactants and the products, among the states that it calculated. In r²SCAN+rVV10 it's from the adsorbed complex to the products apart.", "eV": {"r²SCAN+rVV10": 1.71, "HSE06-D3(BJ)": 1.75, "rev-vdW-DF2": 1.62, "RPBE": 1.27, "ωB97M-V": 1.84}, "agreement": "The slab's 4 methods with dispersion span 0.22 eV, or 13% of r²SCAN+rVV10's value.", "zero_point_term_to_add_eV": {"r²SCAN+rVV10": -0.13}}, {"quantity": "adsorption energy", "definition": "The energy of the adsorbed complex less that of the reactants apart. It's negative where the gas binds, before it reacts. Only places near the reacting sites were searched.", "eV": {"r²SCAN+rVV10": -0.92, "HSE06-D3(BJ)": -0.93, "rev-vdW-DF2": -0.87, "RPBE": -0.39, "ωB97M-V": -0.91}, "agreement": "The slab's 4 methods with dispersion agree on the sign, and span 0.06 eV, or 7% of r²SCAN+rVV10's value. RPBE, without dispersion, has the same sign as r²SCAN+rVV10.", "zero_point_term_to_add_eV": {"r²SCAN+rVV10": 0.13}}, {"quantity": "reaction energy", "definition": "The energy of the products apart less that of the reactants apart. It's negative where the step releases energy. The surface after was relaxed from this path's end, and may not be in its lowest form.", "eV": {"r²SCAN+rVV10": 0.79, "HSE06-D3(BJ)": 0.83, "rev-vdW-DF2": 0.74, "RPBE": 0.88, "ωB97M-V": 0.93}, "agreement": "The slab's 4 methods with dispersion agree on the sign, and span 0.19 eV, or 24% of r²SCAN+rVV10's value. RPBE, without dispersion, has the same sign as r²SCAN+rVV10.", "zero_point_term_to_add_eV": {"r²SCAN+rVV10": 0.0}}, {"quantity": "reaction energy before anything leaves", "definition": "The energy of the path's end less that of the reactants apart.", "eV": {"r²SCAN+rVV10": -0.4, "HSE06-D3(BJ)": -0.38, "rev-vdW-DF2": -0.35, "RPBE": 0.33, "ωB97M-V": -0.25}, "agreement": "The slab's 4 methods with dispersion agree on the sign, and span 0.15 eV, or 38% of r²SCAN+rVV10's value. RPBE, without dispersion, has the opposite sign to r²SCAN+rVV10.", "zero_point_term_to_add_eV": {"r²SCAN+rVV10": 0.17}}, {"quantity": "desorption energy of what leaves", "definition": "The energy of the products apart less that of the path's end. It includes the surface's relaxation afterwards, and no barrier to it was searched for.", "eV": {"r²SCAN+rVV10": 1.19, "HSE06-D3(BJ)": 1.2, "rev-vdW-DF2": 1.1, "RPBE": 0.56, "ωB97M-V": 1.17}, "agreement": "The slab's 4 methods with dispersion agree on the sign, and span 0.10 eV, or 8% of r²SCAN+rVV10's value. RPBE, without dispersion, has the same sign as r²SCAN+rVV10.", "zero_point_term_to_add_eV": {"r²SCAN+rVV10": -0.17}}], "rate_constants": {"about": "log₁₀ of rates in s⁻¹ over one saddle at one site, by harmonic transition-state theory. Each takes its method's energies, and r²SCAN+rVV10's quantum vibrations of the atoms that the zero-point terms cover, with those under 50 cm⁻¹ raised to that. The spread is that of the methods with dispersion. It isn't the whole error, since tunnelling, other paths, anharmonic motion and the other atoms' entropy are left out. None is given where a barrier is too low for the theory, or from a molecule that the method binds by under 3kT. They haven't been checked against measurements, and aren't rates of growth or etching.", "tables": [{"of": "From the adsorbed complex over saddle 2. The molecule can desorb instead, so this doesn't rank gases by how readily they react. In rev-vdW-DF2 another saddle or minimum gives a larger rise, so there the step is probably slower. The products lie above this saddle, so the whole step can be far slower.", "rates": [{"celsius": 100, "log10_per_second": {"r²SCAN+rVV10": 1.6, "HSE06-D3(BJ)": 1.1, "rev-vdW-DF2": 1.7, "RPBE": -1.2, "ωB97M-V": 0.3}, "spread_in_decades": 1.4}, {"celsius": 200, "log10_per_second": {"r²SCAN+rVV10": 3.4, "HSE06-D3(BJ)": 3.0, "rev-vdW-DF2": 3.5, "RPBE": 1.2, "ωB97M-V": 2.3}, "spread_in_decades": 1.2}, {"celsius": 300, "log10_per_second": {"r²SCAN+rVV10": 4.6, "HSE06-D3(BJ)": 4.2, "rev-vdW-DF2": 4.6, "RPBE": 2.7, "ωB97M-V": 3.7}, "spread_in_decades": 0.9}, {"celsius": 400, "log10_per_second": {"r²SCAN+rVV10": 5.4, "HSE06-D3(BJ)": 5.1, "rev-vdW-DF2": 5.4, "RPBE": 3.8, "ωB97M-V": 4.6}, "spread_in_decades": 0.8}]}, {"of": "Backwards from intermediate 3 over saddle 2. In rev-vdW-DF2 another saddle or minimum gives a larger rise, so there the step is probably slower.", "rates": [{"celsius": 100, "log10_per_second": {"r²SCAN+rVV10": 6.6, "HSE06-D3(BJ)": 6.0, "rev-vdW-DF2": 6.5, "RPBE": 5.7, "ωB97M-V": 6.6}, "spread_in_decades": 0.6}, {"celsius": 200, "log10_per_second": {"r²SCAN+rVV10": 7.8, "HSE06-D3(BJ)": 7.3, "rev-vdW-DF2": 7.8, "RPBE": 7.1, "ωB97M-V": 7.8}, "spread_in_decades": 0.5}, {"celsius": 300, "log10_per_second": {"r²SCAN+rVV10": 8.6, "HSE06-D3(BJ)": 8.2, "rev-vdW-DF2": 8.5, "RPBE": 8.0, "ωB97M-V": 8.6}, "spread_in_decades": 0.4}, {"celsius": 400, "log10_per_second": {"r²SCAN+rVV10": 9.1, "HSE06-D3(BJ)": 8.8, "rev-vdW-DF2": 9.1, "RPBE": 8.6, "ωB97M-V": 9.2}, "spread_in_decades": 0.4}]}]}, "notes": ["Where two minima follow each other on the path, the saddle between them wasn't located. They can differ in conformation or in bonding.", "A separate search over sites and conformers found no product of this equation alone that lies more than 0.05 eV below this path's."], "states": {"about": "All of these are r²SCAN+rVV10's, unless a key names another method. An atom's number is its place in the cell, and a bonded neighbour is any atom within about 1.3 times the sum of the covalent radii, which at a saddle can be a mere contact. Energies count from the surface before the step, with any arriving gas far away. An imaginary wavenumber is from DFT's curvature along a direction that the optimiser's model gave, so its size is a lower limit. Stiff vibrations are the harmonic ones above 1300 cm⁻¹, of the atoms around the reacting bonds alone. A slab's gap and edges are those of the whole thin slab at its k-points, surface states and underside included, so they aren't the material's own. Where a molecule has no bound empty level, its LUMO is a state of its box. The dipole is the whole cell's, and is positive where its positive end is on top.", "in_order": [{"state": "the surface before the step", "is": "a minimum", "lengths_Å": {"Zr159–Cl161": 2.46}, "bonded_neighbours_Å": {"Zr159": "N97 2.11, N143 2.43, N133 2.46, N151 2.53, Cl161 2.46, Cl160 2.52, Cl162 2.54, Si86 2.90", "Cl161": "Zr159 2.46"}, "bader_charges_e": {"Zr159": 2.47, "Cl161": -0.7}, "gap_eV": {"r²SCAN+rVV10": 3.05, "HSE06-D3(BJ)": 4.02}, "band_edges_from_the_vacuum_eV": {"r²SCAN+rVV10": {"highest_filled": -5.92, "lowest_empty": -2.87}, "HSE06-D3(BJ)": {"highest_filled": -6.53, "lowest_empty": -2.51}}, "dipole_e_Å": -0.63}, {"state": "the first arriving gas", "is": "a molecule of NH₃", "lengths_Å": {"N163–H164": 1.01}, "stiff_vibrations_per_cm": [1669, 1671, 3472, 3592, 3593], "bonded_neighbours_Å": {"N163": "H165 1.01, H164 1.01, H166 1.01", "H164": "N163 1.01"}, "bader_charges_e": {"N163": -1.05, "H164": 0.35}, "homo_lumo_gap_eV": {"r²SCAN+rVV10": 6.23, "HSE06-D3(BJ)": 6.76}}, {"state": "the second arriving gas", "is": "a molecule of NH₃", "stiff_vibrations_per_cm": [1669, 1671, 3472, 3592, 3593], "bonded_neighbours_Å": {"N167": "H169 1.01, H168 1.01, H170 1.01"}, "bader_charges_e": {"N167": -1.05}, "homo_lumo_gap_eV": {"r²SCAN+rVV10": 6.23, "HSE06-D3(BJ)": 6.76}}, {"state": "the adsorbed complex", "is": "a minimum off the path, the lowest that was found with the gas whole, which may lie at another site", "energy_eV": -0.92, "lengths_Å": {"N163–H164": 1.02, "H164–N167": 5.43, "N163–H135": 2.3, "H164–Cl161": 2.6}, "bonded_neighbours_Å": {"H135": "N132 1.01", "Cl161": "Zr159 2.48", "N163": "H165 1.01, H166 1.01, H164 1.02", "H164": "N163 1.02", "N167": "H170 1.01, H168 1.02, H169 1.02"}, "bader_charges_e": {"H135": 0.41, "Cl161": -0.71, "N163": -1.09, "H164": 0.39, "N167": -1.1, "sum over the atoms from the gas": 0.03}, "gap_eV": {"r²SCAN+rVV10": 2.86, "HSE06-D3(BJ)": 3.83}, "dipole_e_Å": -0.15}, {"state": "the path's start", "is": "a minimum", "energy_eV": -0.82, "lengths_Å": {"Zr159–N163": 5.16, "N163–H164": 1.03, "Zr159–Cl161": 2.46, "H164–N167": 2.09, "H164–Cl161": 3.86}}, {"state": "saddle 1", "is": "a saddle", "energy_eV": -0.33, "lengths_Å": {"Zr159–N163": 3.34, "N163–H164": 1.02, "Zr159–Cl161": 2.5, "H164–N167": 2.12, "H164–Cl161": 3.04}, "angles_deg": {"H164–N163–Zr159": 97, "Cl161–Zr159–N163": 64}, "imaginary_wavenumber_per_cm": 107, "bonded_neighbours_Å": {"Zr159": "N97 2.10, N143 2.33, N133 2.46, N151 2.69, Cl161 2.50, Cl162 2.53, Cl160 2.56, Si86 2.94", "Cl161": "Zr159 2.50", "N163": "H166 1.01, H165 1.02, H164 1.02", "H164": "N163 1.02", "N167": "H170 1.01, H169 1.01, H168 1.02"}, "bader_charges_e": {"Zr159": 2.47, "Cl161": -0.7, "N163": -1.12, "H164": 0.42, "N167": -1.09}, "gap_eV": {"r²SCAN+rVV10": 3.1, "HSE06-D3(BJ)": 4.07}, "dipole_e_Å": -0.16}, {"state": "intermediate 1", "is": "a minimum", "energy_eV": -0.64, "lengths_Å": {"Zr159–N163": 2.46, "N163–H164": 1.03, "Zr159–Cl161": 2.56, "H164–N167": 2.0, "H164–Cl161": 2.74}}, {"state": "intermediate 2", "is": "a minimum", "energy_eV": -0.57, "lengths_Å": {"Zr159–N163": 2.48, "N163–H164": 1.03, "Zr159–Cl161": 2.58, "H164–N167": 2.02, "H164–Cl161": 2.73}}, {"state": "saddle 2", "is": "a saddle", "energy_eV": -0.31, "lengths_Å": {"Zr159–N163": 2.39, "N163–H164": 1.04, "Zr159–Cl161": 3.37, "H164–N167": 1.95, "H164–Cl161": 2.85}, "angles_deg": {"H164–N163–Zr159": 112, "Cl161–Zr159–N163": 57}, "imaginary_wavenumber_per_cm": 72, "bonded_neighbours_Å": {"Zr159": "N97 2.14, N143 2.35, N163 2.39, N133 2.39, N151 2.58, Cl162 2.55, Cl160 2.55, Si86 2.92", "Cl161": "none", "N163": "H165 1.02, H166 1.02, H164 1.04, Zr159 2.39", "H164": "N163 1.04", "N167": "H170 1.01, H168 1.01, H169 1.02"}, "bader_charges_e": {"Zr159": 2.49, "Cl161": -0.77, "N163": -1.19, "H164": 0.47, "N167": -1.1}, "gap_eV": {"r²SCAN+rVV10": 2.92, "HSE06-D3(BJ)": 3.89}, "dipole_e_Å": -0.05}, {"state": "intermediate 3", "is": "a minimum", "energy_eV": -0.71, "lengths_Å": {"Zr159–N163": 2.29, "N163–H164": 1.04, "Zr159–Cl161": 4.64, "H164–N167": 1.91, "H164–Cl161": 3.27}, "bonded_neighbours_Å": {"Zr159": "N97 2.09, N163 2.29, N143 2.33, N133 2.39, N151 2.61, Cl160 2.48, Cl162 2.56, Si86 2.87", "Cl161": "none", "N163": "H166 1.02, H164 1.04, H165 1.04, Zr159 2.29", "H164": "N163 1.04", "N167": "H170 1.01, H168 1.01, H169 1.02"}, "bader_charges_e": {"Zr159": 2.5, "Cl161": -0.79, "N163": -1.25, "H164": 0.48, "N167": -1.1}, "gap_eV": {"r²SCAN+rVV10": 2.82, "HSE06-D3(BJ)": 3.8}, "dipole_e_Å": -0.37}, {"state": "saddle 3", "is": "a saddle", "energy_eV": -0.39, "lengths_Å": {"Zr159–N163": 2.16, "N163–H164": 1.48, "Zr159–Cl161": 5.08, "H164–N167": 1.17, "H164–Cl161": 3.05}, "angles_deg": {"H164–N163–Zr159": 112, "Cl161–Zr159–N163": 27}, "imaginary_wavenumber_per_cm": 156, "bonded_neighbours_Å": {"Zr159": "N97 2.10, N163 2.16, N143 2.36, N133 2.46, N151 2.55, Cl160 2.50, Cl162 2.64, Si86 2.89", "Cl161": "none", "N163": "H166 1.02, H165 1.02, Zr159 2.16", "H164": "N167 1.17", "N167": "H170 1.01, H168 1.02, H169 1.04, H164 1.17"}, "bader_charges_e": {"Zr159": 2.51, "Cl161": -0.81, "N163": -1.32, "H164": 0.52, "N167": -1.13}, "gap_eV": {"r²SCAN+rVV10": 2.98, "HSE06-D3(BJ)": 3.96}, "dipole_e_Å": -0.06}, {"state": "the path's end", "is": "a minimum", "energy_eV": -0.4, "lengths_Å": {"Zr159–N163": 2.12, "N163–H164": 1.7, "Zr159–Cl161": 5.11, "H164–N167": 1.08, "H164–Cl161": 3.08}, "bonded_neighbours_Å": {"Zr159": "N97 2.11, N163 2.12, N143 2.36, N133 2.50, N151 2.54, Cl160 2.51, Cl162 2.65, Si86 2.91", "Cl161": "none", "N163": "H166 1.01, H165 1.02, Zr159 2.12", "H164": "N167 1.08", "N167": "H170 1.01, H168 1.02, H169 1.05, H164 1.08"}, "bader_charges_e": {"Zr159": 2.5, "Cl161": -0.8, "N163": -1.33, "H164": 0.51, "N167": -1.13}, "gap_eV": {"r²SCAN+rVV10": 3.12, "HSE06-D3(BJ)": 4.09}, "dipole_e_Å": 0.01}, {"state": "the surface after the step", "is": "a minimum", "lengths_Å": {"Zr159–N163": 2.13}, "stiff_vibrations_per_cm": [1552, 3460, 3545], "bonded_neighbours_Å": {"Zr159": "N97 2.12, N163 2.13, N143 2.33, N133 2.54, N151 2.57, Cl160 2.52, Cl162 2.56, Si86 2.94", "N163": "H166 1.02, H165 1.02, Zr159 2.13"}, "bader_charges_e": {"Zr159": 2.49, "N163": -1.29}, "gap_eV": {"r²SCAN+rVV10": 3.5, "HSE06-D3(BJ)": 4.47}, "band_edges_from_the_vacuum_eV": {"r²SCAN+rVV10": {"highest_filled": -5.61, "lowest_empty": -2.11}, "HSE06-D3(BJ)": {"highest_filled": -6.21, "lowest_empty": -1.74}}, "dipole_e_Å": -0.38}, {"state": "the leaving gas", "is": "a molecule of NH₄Cl", "lengths_Å": {"H164–N167": 1.57, "H164–Cl161": 1.38}, "stiff_vibrations_per_cm": [1658, 1658, 1711, 3479, 3605, 3605], "bonded_neighbours_Å": {"Cl161": "H164 1.38", "H164": "Cl161 1.38", "N167": "H170 1.01, H169 1.01, H168 1.01"}, "bader_charges_e": {"Cl161": -0.56, "H164": 0.43, "N167": -1.05}, "homo_lumo_gap_eV": {"r²SCAN+rVV10": 6.22, "HSE06-D3(BJ)": 6.55}}]}, "structures": {"about": "Positions in Å of the reacting groups and the atoms that hold them, with the vacuum along +z. The slab is periodic in its plane, so two bonded atoms may be printed a cell apart. The minima and saddles are r²SCAN+rVV10's.", "the path's start": "Zr159 -0.36 10.14 15.06; Cl161 -2.27 11.32 16.07; N163 -4.31 7.39 16.95; H164 -4.01 8.19 17.51; H165 -5.04 6.93 17.48; H166 -3.51 6.76 17.01; N167 -2.92 9.45 18.78; H168 -2.00 9.21 18.40; H169 -3.01 10.45 18.66; H170 -2.88 9.27 19.77", "saddle 1": "Zr159 -0.43 9.95 15.09; Cl161 -2.34 11.50 15.55; N163 -2.41 9.15 17.66; H164 -2.26 10.00 18.20; H165 -3.37 8.88 17.83; H166 -1.82 8.43 18.07; N167 -1.85 11.95 18.93; H168 -0.92 11.88 18.53; H169 -2.38 12.55 18.30; H170 -1.77 12.44 19.81", "saddle 2": "Zr159 -0.35 10.02 15.13; Cl161 -2.20 12.68 16.06; N163 -1.83 9.96 17.01; H164 -1.49 10.53 17.80; H165 -2.75 10.34 16.81; H166 -1.91 9.00 17.35; N167 -1.06 11.86 19.16; H168 -0.05 11.87 19.06; H169 -1.41 12.61 18.57; H170 -1.29 12.08 20.12", "saddle 3": "Zr159 -0.37 10.09 15.05; Cl161 -2.78 14.22 16.78; N163 -1.94 11.09 16.15; H164 -1.47 11.55 17.47; H165 -2.28 12.03 15.91; H166 -2.76 10.55 16.38; N167 -1.16 12.17 18.41; H168 -0.14 12.19 18.41; H169 -1.57 13.09 18.19; H170 -1.51 11.81 19.29", "the path's end": "Zr159 -0.41 10.13 15.05; Cl161 -2.79 14.25 16.90; N163 -2.04 11.19 15.91; H164 -1.63 11.47 17.54; H165 -2.18 12.20 15.88; H166 -2.97 10.80 16.01; N167 -1.36 12.06 18.40; H168 -0.33 12.07 18.41; H169 -1.77 13.00 18.16; H170 -1.73 11.69 19.27"}, "run_times": ["search for the lowest product with the learned potential PET-MAD and D3(BJ), 2 runs (164 to 170 atoms): 660 to 716 s each on 16 vCPUs (AMD EPYC).", "first guesses at the step's saddles with the learned potential PET-MAD and D3(BJ), 2 runs (164 to 170 atoms): 461 to 674 s each on 16 vCPUs (AMD EPYC).", "relaxations with a learned potential, and not DFT, 3 runs (162 to 170 atoms): 28 to 45 s each on one shared H100.", "checks of the proposed structures with the learned potential PET-MAD and D3(BJ), 3 runs (164 to 170 atoms): 49 to 389 s each on 8 vCPUs (AMD EPYC).", "r²SCAN+rVV10 relaxation in our DFT code, with the learned potential PET-MAD choosing the steps, 13 runs (159 to 170 atoms): 32 to 147 s each on 16 vCPUs (AMD EPYC, Intel Xeon).", "r²SCAN+rVV10 single point in our DFT code, with a search for lower electronic states, 21 runs (159 to 170 atoms): 38 to 488 s each on 16 vCPUs (AMD EPYC, AMD EPYC 9755, Intel Xeon, Intel Xeon 6975P-C).", "r²SCAN+rVV10 relaxation of a molecule in our DFT code, with the learned potential PET-MAD choosing the steps, 3 runs (4 to 6 atoms): 14 to 31 s each on 8 vCPUs (AMD EPYC, Intel Xeon).", "r²SCAN+rVV10 single point of a molecule in our DFT code, with a search for lower electronic states, 3 runs (4 to 6 atoms): 14 to 32 s each on 8 vCPUs (AMD EPYC, Intel Xeon).", "search for the step's paths with the learned potential PET-MAD and D3(BJ) (170 atoms): 11,712 s on 16 vCPUs (AMD EPYC).", "searches for saddles and their ends with a learned potential, and not DFT, 3 runs (170 atoms): 46 to 555 s each on one shared H100.", "turning groups about their bonds, with no energies: 4 s on 4 vCPUs (Intel Xeon).", "r²SCAN+rVV10 search for saddles and their ends in our DFT code, with the learned potential PET-MAD choosing the steps (170 atoms): 14,066 s on 16 vCPUs (Intel Xeon).", "rev-vdW-DF2 single point of a molecule in our DFT code, with a search for lower electronic states, 2 runs (4 to 6 atoms): 11 to 16 s each on 8 vCPUs (AMD EPYC, AMD EPYC 9755).", "RPBE single point of a molecule in our DFT code, with a search for lower electronic states, 2 runs (4 to 6 atoms): 7 to 24 s each on 8 vCPUs (AMD EPYC, Intel Xeon).", "HSE06-D3(BJ) single point of a molecule in our DFT code, with a search for lower electronic states, 2 runs (4 to 6 atoms): 15 to 22 s each on 8 vCPUs (AMD EPYC, AMD EPYC 9755).", "ωB97M-V single point of a molecule in our DFT code, with a search for lower electronic states, 2 runs (4 to 6 atoms): 38 to 49 s each on 8 vCPUs (AMD EPYC).", "rev-vdW-DF2 single point in our DFT code, with a search for lower electronic states, 2 runs (162 to 170 atoms): 64 to 76 s each on 16 vCPUs (AMD EPYC 9755, Intel Xeon 6975P-C).", "RPBE single point in our DFT code, with a search for lower electronic states, 2 runs (162 to 170 atoms): 44 to 98 s each on 16 vCPUs (AMD EPYC 9755, Intel Xeon).", "HSE06-D3(BJ) single point in our DFT code, with a search for lower electronic states, 2 runs (162 to 170 atoms): 18 to 34 s each on one H100.", "ωB97M-V single point in our DFT code, with a search for lower electronic states, 2 runs (162 to 170 atoms): 33 to 34 s each on one H100.", "rev-vdW-DF2 single points on 6 structures in our DFT code, with a search for lower electronic states (170 atoms): 484 s on 16 vCPUs (Intel Xeon).", "RPBE single points on 6 structures in our DFT code, with a search for lower electronic states (170 atoms): 167 s on 16 vCPUs (AMD EPYC).", "HSE06-D3(BJ) single points on 6 structures in our DFT code, with a search for lower electronic states (170 atoms): 76 s on one H100.", "ωB97M-V single points on 6 structures in our DFT code, with a search for lower electronic states (170 atoms): 236 s on one H100.", "r²SCAN+rVV10 force constants by finite differences in our DFT code, 8 runs (162 to 170 atoms): 166 to 1,392 s each on 16 vCPUs (AMD EPYC, AMD EPYC 9755, Intel Xeon).", "r²SCAN+rVV10 force constants by finite differences in our DFT code, 2 runs (4 to 6 atoms): 47 to 198 s each on 8 vCPUs (AMD EPYC, Intel Xeon)."]}